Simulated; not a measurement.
{"formula": "C15H14O2S", "space_group": "P-1", "property": "Bader charges", "method": {"name": "r²SCAN+rVV10, with Bader's analysis of the density", "program": "our DFT code", "known_error": "In our tests on over 100 crystals, our DFT code's and VASP's mean charges of an element differed by 0.01 e in the median, and by about 0.3 e at most, in perchlorates, where our DFT code's match a calculation with all the electrons."}, "notes": ["Sites are numbered by element in the order of the structure's list, and are given only where an element's atoms differ by 0.05 e or more.", "A Bader charge is not an oxidation state: in a salt it's usually smaller, and in an alloy it also counts how the atoms share the space.", "Our own script averages the atoms' charges, and gives any maximum of the density on a bond between two like atoms of a non-metal or metalloid to those atoms.", "The remaining notes are on the crystal's structure and ground state.", "In a crystal of molecules, the gap in r²SCAN+rVV10 was typically 35 to 45% narrower than by G₀W₀ in our tests."], "values": {"mean_charges_e": {"C": 0.06, "H": 0.09, "O": -1.23, "S": 0.22}, "charges_of_unlike_sites_e": {"C1": -0.03, "C2": -0.04, "C3": -0.04, "C4": -0.02, "C5": 0.01, "C6": 0.61, "C7": -0.05, "C8": -0.03, "C9": 0.95, "C10": -0.01, "C11": 0.01, "C12": 0.0, "C13": -0.23, "C14": -0.22, "C15": 0.0, "H1": 0.03, "H2": 0.04, "H3": 0.04, "H4": 0.03, "H5": 0.07, "H6": 0.06, "H7": 0.06, "H8": 0.66, "H9": 0.07, "H10": 0.03, "H11": 0.09, "H12": 0.0, "H13": 0.04, "H14": 0.09}, "mean_basin_volumes_Å3": {"C": 10.2, "H": 6.3, "O": 15.1, "S": 25.2}}, "structure": {"cell": {"a": 7.264, "b": 7.734, "c": 12.103, "alpha": 97.98, "beta": 92.53, "gamma": 116.44}, "sites": [["C", "2i", 0.155, 0.048, 0.3537], ["C", "2i", 0.1562, 0.2115, 0.3167], ["C", "2i", 0.1765, 0.9093, 0.2778], ["C", "2i", 0.1818, 0.2365, 0.2063], ["C", "2i", 0.2034, 0.929, 0.165], ["C", "2i", 0.2091, 0.0989, 0.1301], ["C", "2i", 0.2211, 0.7745, 0.0929], ["C", "2i", 0.2579, 0.7581, 0.9843], ["C", "2i", 0.2704, 0.5829, 0.931], ["C", "2i", 0.267, 0.6835, 0.7381], ["C", "2i", 0.2756, 0.7308, 0.5323], ["C", "2i", 0.2843, 0.5575, 0.8098], ["C", "2i", 0.2839, 0.632, 0.6282], ["C", "2i", 0.3166, 0.4078, 0.7512], ["C", "2i", 0.3497, 0.2498, 0.7915], ["H", "2i", 0.135, 0.0294, 0.4402], ["H", "2i", 0.1365, 0.3208, 0.3745], ["H", "2i", 0.1705, 0.7783, 0.304], ["H", "2i", 0.1484, 0.6344, 0.4666], ["H", "2i", 0.183, 0.3632, 0.1769], ["H", "2i", 0.2, 0.6502, 0.1328], ["H", "2i", 0.2064, 0.1389, 0.8147], ["H", "2i", 0.2443, 0.2465, 0.0095], ["H", "2i", 0.2415, 0.8091, 0.7665], ["H", "2i", 0.252, 0.8583, 0.5626], ["H", "2i", 0.2799, 0.8728, 0.9372], ["H", "2i", 0.4046, 0.177, 0.7268], ["H", "2i", 0.4194, 0.7813, 0.4934], ["H", "2i", 0.4632, 0.3107, 0.8662], ["O", "2i", 0.2406, 0.1224, 0.0243], ["O", "2i", 0.269, 0.4594, 0.9873], ["S", "2i", 0.323, 0.4251, 0.6119]], "relaxed_in": "r²SCAN+rVV10", "starting_structure": "a measured one from the Crystallography Open Database"}, "ground_state": {"method": "r²SCAN+rVV10", "program": "our DFT code", "energy_above_hull_meV_per_atom": 173, "magnetic_order": "none"}, "notes_on_the_results": {"notes": ["The remaining notes are on the crystal's structure and ground state.", "Its volume ends 8% smaller than in the measured structure from which it began. The calculation leaves out thermal and zero-point expansion."]}, "run_times": {"this_property": ["Our DFT code, r²SCAN+rVV10 single point with Bader charges (64 atoms, 75 k-points): 38 s on 16 vCPUs (AMD EPYC)."]}}